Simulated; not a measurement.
{"formula": "Cu2HgGeSe2S2", "space_group": "C2", "property": "quasiparticle band gap", "method": {"name": "G₀W₀ from HSE06 with the DFT code's correction for the incomplete basis, without phonons or spin–orbit coupling", "program": "The DFT code, with the basis correction from", "known_error": "In our tests on 40 compounds of Cu, G₀W₀ from HSE06 with the basis correction and the self-energy's diagonal alone missed 27 measured band gaps by 0.2 eV on average (by 5% in the median) and by 0.9 at worst, and was too wide in 20 and too narrow in 7. It lay from 0.15 eV above to 0.96 eV above the 13 measured optical gaps, which excitons can lower, and differed from them by 14% in the median. Spin–orbit coupling was included in 1 of those tests."}, "notes": ["The remaining notes are on the crystal's structure and ground state.", "The ground state's two gaps alone don't show whether spin–orbit coupling has inverted the bands."], "values": {"band_gap_eV": 0.96, "gap_type": "direct", "valence_top_at": "Γ", "conduction_bottom_at": "Γ", "least_direct_gap_eV": 0.96, "numerical_error_eV": 0.25, "quasiparticle_weight_at_valence_top": 0.74, "quasiparticle_weight_at_conduction_bottom": 0.78, "gap_between_the_same_states_in_HSE06_eV": 0.76, "gap_between_the_same_states_with_bare_exchange_eV": 7.2, "band_gap_with_spin_orbit_eV": null}, "structure": {"cell": {"a": 12.11, "b": 5.64, "c": 5.656, "beta": 117.1}, "sites": [["Cu", "4c", 0.2505, 0, 0.2803], ["Hg", "2a", 0, 0.5024, 0], ["Ge", "2b", 0, 0.0176, 0.5], ["Se", "4c", 0.1398, 0.7805, 0.8652], ["S", "4c", 0.1323, 0.234, 0.4036]], "relaxed_in": "r²SCAN", "starting_structure": "a calculated one from the Open Quantum Materials Database"}, "ground_state": {"method": "r²SCAN", "program": "dft", "energy_above_hull_meV_per_atom": 19, "band_gap_eV": 0.06, "band_gap_with_spin_orbit_eV": 0.05, "magnetic_order": "none"}, "notes_on_the_results": {"notes": ["On 72 k-points, with the screening and the empty bands cut off at 100 eV, G₀W₀'s gap is an unconverged 0.62 eV between the final edge states. Extrapolating the mesh, from 32 and 72 points, changes that by +0.05 eV. The DFT code's own correction for the incomplete basis, taken from two further runs on that finer mesh, one without it and one with it and with the program's own choice of bands and screening cutoff, changes it by +0.30 eV. The numerical error is about ±0.25 eV, mostly from the basis. The basis's share of that error isn't measured for this crystal, but is taken as 40% of the correction, and at least 0.25 eV.", "The compact d levels of Cu converge very slowly with the basis in GW, so where they form a band edge, the gap rests on the DFT code's correction for that basis, and may be off by a few tenths of an eV.", "Spin–orbit coupling changes r²SCAN's gap by under 0.02 eV.", "The gap with spin–orbit coupling isn't given. The coupling's effect is taken from r²SCAN's band edges, and without a hybrid the crystal has hardly any gap.", "As is usual, this G₀W₀ takes only the self-energy's diagonal, and linearises the quasiparticle equation. The weights Z are from the runs without the basis correction.", "The DFT code gives the quasiparticle levels and their correction for the basis, and our own scripts extrapolate them in k-points and interpolate them onto a denser mesh of k-points."]}, "run_times": {"this_property": ["G₀W₀@HSE06 quasiparticle energies with their ground state (8 atoms, 32 k-points, 448 bands, 100 eV screening cutoff): 38 s on 16 vCPUs (AMD EPYC).", "G₀W₀@HSE06 quasiparticle energies with their ground state (8 atoms, 72 k-points, 448 bands, 100 eV screening cutoff): 41 s on 60 vCPUs (Intel Xeon).", "r²SCAN single point with band energies, 3 runs (8 atoms): from 17 s (147 k-points, bands at 7 k-points) to 36 s (245 k-points, bands at 1 k-point) on 4 vCPUs (AMD EPYC), summing to 79 s.", "G₀W₀@HSE06 quasiparticle energies without the basis correction, with their ground state (8 atoms, 72 k-points, 448 bands, 100 eV screening cutoff): 4.7 min on 4 vCPUs (Intel Xeon).", "G₀W₀@HSE06 quasiparticle energies with the basis correction, with their ground state (8 atoms, 72 k-points, 293 bands, 100 eV screening cutoff): 3.4 min on 4 vCPUs (Intel Xeon).", "r²SCAN+SOC single point with band energies, 2 runs (8 atoms, 147 k-points): 20 s (bands at 7 k-points) and 37 s (with a search for the band edges over many further k-points) on 16 vCPUs (AMD EPYC).", "Together these used 1.7 vCPU-hours."]}}